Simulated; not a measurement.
{"formula": "Sr8RhSi2O14", "space_group": "C2", "property": "surface energy and band edges", "of": {"face": "(2 0 -1)", "terminations": ["O, with SiO at 1.46 Å beneath it as cut", "O, with SiO at 1.46 Å beneath it as cut"]}, "method": {"name": "r²SCAN on a slab, with HSE06 for the band edges that are marked so", "program": "dft", "known_error": "Magnets with a gap are untested, and on ten faces of other crystals ionisation energies were on average 0.8 eV too low in r²SCAN and 0.4 eV off in HSE06, and up to 1.7 and 1.1 too low."}, "notes": ["The slab was started in the crystal's magnetic order, and no other was tried at the face.", "The moments are sizes, for each element's outermost atoms, however deep those lie. Each is within a sphere whose radius is about 0.4 of its atom's shortest bond, so a change in that bond at the face changes the value by that alone.", "The cut isn't flat, but goes round some atoms.", "The cut breaks 25.3 Sr–O (2.55 to 3.06 Å) bonds per nm², for the two new faces together.", "The slab's two sides end in the same planes, but their atoms may lie differently, so its energy and stress are their means, and any pair of numbers has one for each.", "The slab's atoms weren't shaken in DFT, so any distortion that orders the orbitals at the face may have been missed. In our tests with a U on six faces whose ions have a choice of orbitals, shaking lowered two surface energies, by 12 and 23%.", "The slab is bare and stoichiometric. A learned potential (PET-OMat) chose its cut and starting positions, from which r²SCAN relaxed it, with its middle held. A reconstruction may have been missed.", "The remaining notes are on the crystal's structure and ground state.", "r²SCAN can choose the wrong magnetic order, or give one to a crystal that really has none."], "caution": "Some of these results are doubtful; see the notes after them.", "structure": {"cell": {"a": 18.877, "b": 5.698, "c": 7.205, "beta": 110.23}, "sites": [["Sr", "4c", 0.0236, 0, 0.7987], ["Sr", "4c", 0.0908, 0.4817, 0.4563], ["Sr", "4c", 0.1654, 0.4992, 0.9897], ["Sr", "4c", 0.1849, 0.9949, 0.2896], ["Rh", "2a", 0, 0.501, 0], ["Si", "4c", 0.1737, 0.9726, 0.7063], ["O", "4c", 0.0386, 0.5042, 0.7549], ["O", "4c", 0.0775, 0.2596, 0.1345], ["O", "4c", 0.0773, 0.7383, 0.1336], ["O", "4c", 0.0908, 0.0212, 0.5383], ["O", "4c", 0.1742, 0.0292, 0.9283], ["O", "4c", 0.1965, 0.697, 0.6997], ["O", "4c", 0.2364, 0.1366, 0.6587]], "relaxed_in": "r²SCAN", "starting_structure": "a guess, made by putting other elements into another crystal's structure, and relaxing or resizing it with learned potentials", "slab": {"atoms": 150, "thickness_A": 19.7, "surface_cell": {"a": 10.1, "b": 11.4, "gamma": 106.4}}}, "values": {"mean_surface_energy_J_per_m2": 1.05, "ionisation_energy_eV": [4.66, 4.66], "electron_affinity_eV": [4.08, 4.08], "ionisation_energy_hse06_eV": [5.67, 5.67], "electron_affinity_hse06_eV": [3.63, 3.63], "mean_tensile_surface_stress_averaged_over_directions_N_per_m": 0.9, "outer_atoms_move_out_from_slab_middle_A": [{"O": -0.48}, {"O": -0.48}], "moment_within_spheres_of_topmost_atoms_μB": [{"Rh": 0.54}, {"Rh": 0.54}], "their_moment_within_spheres_in_the_crystal_μB": [{"Rh": 0.53}, {"Rh": 0.53}]}, "ground_state": {"method": "r²SCAN", "program": "dft", "energy_above_hull_meV_per_atom": 1, "magnetic_order": "antiferromagnetic"}, "notes_on_the_results": {"notes": ["Relaxing moves O atoms by up to 1.1 Å, so the values are of a face that has rearranged, and may no longer end as it was cut.", "The remaining notes are on the crystal's structure and ground state.", "Without a U, the gap in r²SCAN of a compound with moments on an open d shell can be several times too narrow.", "The ground state leaves out spin–orbit coupling, which is strong on Rh, and can change or remove the moments, and with them the order and any gap."]}, "run_times": {"this_property": ["The learned potential PET-OMat, first guess at the structure, which DFT may not use (50 atoms): 10 s on 4 vCPUs (AMD EPYC).", "The learned potential PET-OMat, screening and relaxations of candidate slabs, 9 runs: from 8 s (at most 96 atoms) to 34 min (at most 200 atoms, 13 faces) on 16 vCPUs, summing to 65 min.", "r²SCAN relaxation in a fixed cell, 6 runs (spin-polarised, cell with vacuum): from 5.5 min (150 atoms, 6 k-points, 6 steps) to 19 min (150 atoms, 8 k-points, 6 steps) on 16 vCPUs (Intel Xeon), summing to 71 min.", "r²SCAN single point, 21 runs (spin-polarised): from 86 s (50 atoms, 48 k-points) to 27 min (100 atoms, 48 k-points, cell with vacuum) on 16 vCPUs (Intel Xeon), summing to 2.6 h.", "r²SCAN single point, 3 runs (150 atoms, 30 k-points, spin-polarised, cell with vacuum): 13 to 23 min each on 32 vCPUs (Intel Xeon), summing to 52 min.", "r²SCAN single point with band energies, 5 runs (spin-polarised): from 29 s (50 atoms, 12 k-points, bands at 1 k-point) to 24 min (150 atoms, 9 k-points, bands at 14 k-points, cell with vacuum) on 16 vCPUs (Intel Xeon), summing to 65 min.", "HSE06 single point with band energies (50 atoms, 12 k-points, bands at 1 k-point, spin-polarised): 94 s on 32 vCPUs (Intel Xeon).", "HSE06 single point, 3 runs (100 atoms, spin-polarised, cell with vacuum): from 19 min (4 k-points) to 32 min (6 k-points) on 16 vCPUs (Intel Xeon), summing to 72 min.", "Together these used 143 vCPU-hours.", "These runs were for 5 cuts of its faces together."]}}